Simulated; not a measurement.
{"formula": "SnTa2O6", "space_group": "C2/c", "property": "point defect", "of": {"defect": "Sn vacancy"}, "method": {"name": "HSE06 supercell at one k-point, with the atoms held where r²SCAN left them after a search in PBEsol, and corrected for its size", "program": "VASP 6.6.1, with our DFT code for the band gap and the permittivities, and pydefect 0.10.1 for the correction", "known_error": "This sort of defect wasn't checked systematically, but donors' levels deeper than 0.1 eV were 0.3 eV from measured ones on average, and anion vacancies' 0.5 eV; it binds localised holes less deeply than our study in r²SCAN, by up to 2 eV in the widest gaps."}, "notes": ["Charges from +2 to −2 were calculated, in a supercell of 72 atoms whose images lie 10.4 Å apart. There, at one mean-value k-point, away from Γ, VASP relaxed 29 defect structures with PBEsol, and then, with r²SCAN, the best at each charge that the defect held. A relaxation stops, often at its first step in the second functional, once it is predicted to gain under 4 meV more in the first or 8 meV in the second, and that gain is counted. One that runs out of steps may have up to 50 meV left. The size correction (after Kumagai and Oba) uses a static permittivity of 21 to 123 by axis.", "At a charge of 0 or above, the vacancy's holes can bond the anions around it in many ways. So further starting structures brought those anions together, or moved one towards the empty site. The most promising new structures, if any, were also relaxed in r²SCAN, and count where it finds them clearly lower. A still lower one isn't ruled out.", "In such a compound of Ta, HSE06's gap may be too wide as well as too narrow, and the levels' depths err with it.", "The remaining notes are on the crystal's structure and ground state.", "The gap in r²SCAN is typically 20 to 30% too narrow, by our tests."], "values": {"host_band_gap_eV": 3.03, "stable_charges": [0, -1, -2], "further_charges_may_be_stable": true, "transition_levels": [{"charges": "0/-1", "above_valence_band_eV": null, "below_conduction_band_eV": null}, {"charges": "-1/-2", "above_valence_band_eV": 0.38, "below_conduction_band_eV": 2.65}]}, "structure": {"cell": {"a": 17.264, "b": 4.87, "c": 5.556, "beta": 91.38}, "sites": [["Sn", "4e", 0, 0.2289, 0.25], ["Ta", "8f", 0.1699, 0.2434, 0.6635], ["O", "8f", 0.073, 0.08, 0.5945], ["O", "8f", 0.1442, 0.4594, 0.928], ["O", "8f", 0.2188, 0.062, 0.3515]], "relaxed_in": "r²SCAN", "starting_structure": "a calculated one from the Materials Project"}, "ground_state": {"method": "r²SCAN", "program": "our DFT code", "energy_above_hull_meV_per_atom": 0, "magnetic_order": "none"}, "notes_on_the_results": {"notes": ["VASP then ran HSE06 on two of the defect's structures and on the perfect cell, with the atoms held. Those are the states that were stable in r²SCAN or might become so, and the hybrid hasn't tested any other charge. The valence-band top is the perfect cell's highest level, moved by r²SCAN's step from its k-point to the true top, and the gap of 3.0 eV is HSE06's by our DFT code. These values leave out spin–orbit coupling, which narrows the ground state's gap by 0.05 eV.", "As the Fermi level rises through the gap, the defect's charge goes from 0 to −1, then −2. (0/−1) isn't settled: at a charge of 0, a further hole may well be held like the one before it, but this method can't show by how much. (−1/−2) lies 0.38 eV above the valence-band top and 2.65 eV below the conduction-band bottom. It isn't known whether the defect can turn positive.", "Counting from the valence-band top, the study from r²SCAN's energies, in the same gap, has (0/−1) not settled; (−1/−2) at 0.62 eV. That study's energy at a charge of −1 isn't plain r²SCAN's, whose self-interaction tends to spread a carrier. The trapped hole's energy is taken from its orbital, as calculated in the same structure without that carrier.", "At a charge of −2, its 4 nearest O (at first 2.16 to 2.38 Å away) move about 0.1 Å outwards. At a charge of −1, with one unpaired electron and 51% of the atoms' spin on one Sn, its 4 nearest O (at first 2.16 to 2.38 Å away) move about 0.1 Å outwards.", "With self-interaction taken out, the study in r²SCAN traps a hole 0.62 eV from the valence-band top, at a charge of −1. Methods can differ by half an eV or more on such a carrier, even on one structure.", "The remaining notes are on the crystal's structure and ground state.", "The crystal's relaxation began in space group Cc with 18 atoms in the primitive cell, and ended within 0.03 Å of the higher symmetry of space group C2/c."]}, "run_times": {"this_property": ["Our DFT code, r²SCAN single point (18 atoms, 36 k-points): 8 s on 4 vCPUs (AMD EPYC).", "Our DFT code, HSE06 single point with band energies (18 atoms, 36 k-points, bands at 3 k-points): 67 s on 16 vCPUs (AMD EPYC).", "Our DFT code, r²SCAN single point with band energies (18 atoms, 100 k-points, bands at 4 k-points): 13 s on 4 vCPUs (AMD EPYC).", "Our DFT code, r²SCAN DFPT Γ-point phonons, permittivity and Born charges with their ground state (18 atoms, 72 k-points, further k-points of its own for the field's response): 49 s on 16 vCPUs (AMD EPYC).", "pydefect, finite-size charge corrections, 31 runs: 1 to 6 s each on 4 vCPUs, summing to 92 s.", "Its runs, timed or not, include those on the perfect crystal, and the semilocal search for the defect's structures."]}}